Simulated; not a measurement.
{"formula": "Sr3V5S11", "space_group": "C2/c", "property": "orbital make-up of the electronic states", "method": {"name": "r²SCAN, with Löwdin's projections of the states", "program": "our DFT code", "known_error": "In our tests on 61 crystals, our DFT code and VASP agreed within 0.05 eV on a centre and 1 point on a share nine times in ten, but another choice of orbitals often changes a share by 10 to 60% of itself, and typically moves a centre by 0.1 eV, or by 0.3 for an early metal's d and 0.7 for a metal's p."}, "notes": ["Our DFT code projects the states on free atoms' orbitals, made orthogonal by Löwdin's method, and our own script averages over energy, so counts and shares are approximate.", "A shell's centre is the mean energy of the middle 80% of its filled states, over all its element's atoms, and its marks are the means around their 10% and 90% points. Its count includes its share of the bonds, so a formally empty shell has one too.", "Energies are from the valence-band top, and states are counted down to −17 eV. A shell may have gaps between its marks, so its centre is a mean and needn't be a level. Weight in a distant band can pull a mark far out, and the centre too.", "The shares of the highest filled and the lowest empty state are means over any states that are degenerate with them. Those within 0.3 eV can differ, since a flatter band nearby can outweigh that state.", "The rest of the states lies in shells that aren't named, such as most elements' outer s, or in no orbital, as between the atoms. Most metals' empty p shells aren't projected on, so their neighbours' counts and shares take in part of that weight.", "The empty d shell of Sr is projected on for the shares, and not for the counts.", "The d shell of Sr is wide enough to take in part of the neighbours' states, so its weight in the filled states can be too high.", "The remaining notes are on the crystal's structure and ground state.", "r²SCAN can choose the wrong magnetic order, or give one to a crystal that really has none."], "caution": "The crystal's structure or ground state is in some doubt; see the notes after the results.", "values": {"filled_shells": {"V 3d": {"electrons_per_atom": 3.7, "centre_eV": -2.31, "lower_mark_eV": -6.1, "upper_mark_eV": -0.3}, "S 3p": {"electrons_per_atom": 4.8, "centre_eV": -3.19, "lower_mark_eV": -5.3, "upper_mark_eV": -1.3}}, "shares_within_0.3_eV_of_the_valence_band_top_percent": {"V 3d": 73, "S 3p": 24, "Sr 4d": 1, "the rest": 2}, "shares_within_0.3_eV_of_the_conduction_band_bottom_percent": {"V 3d": 75, "S 3p": 21, "Sr 4d": 1, "the rest": 3}, "shares_of_the_highest_filled_state_percent": {"V 3d": 63, "S 3p": 35, "the rest": 2}, "shares_of_the_lowest_empty_state_percent": {"V 3d": 73, "S 3p": 23, "Sr 4d": 1, "the rest": 3}, "other_spins_edge_below_the_valence_band_top_eV": 0.31, "other_spins_edge_above_the_conduction_band_bottom_eV": 0.09, "top_and_bottom_have_opposite_spins": false}, "structure": {"cell": {"a": 8.781, "b": 15.406, "c": 23.147, "beta": 99.35}, "sites": [["Sr", "8f", 0.0715, 0.1808, 0.6779], ["Sr", "8f", 0.1698, 0.4803, 0.678], ["Sr", "8f", 0.1702, 0.1264, 0.1783], ["V", "4c", 0.25, 0.25, 0], ["V", "4e", 0, 0.3204, 0.25], ["V", "8f", 0.0311, 0.0984, 0.4983], ["V", "8f", 0.0524, 0.3239, 0.3742], ["V", "8f", 0.1017, 0.3292, 0.5076], ["V", "8f", 0.1859, 0.4457, 0.9973], ["S", "4e", 0, 0.6534, 0.25], ["S", "4e", 0, 0.9902, 0.25], ["S", "8f", 0.0105, 0.4424, 0.4424], ["S", "8f", 0.0546, 0.2266, 0.058], ["S", "8f", 0.0803, 0.3402, 0.9289], ["S", "8f", 0.1357, 0.0128, 0.0649], ["S", "8f", 0.1358, 0.2121, 0.3136], ["S", "8f", 0.14, 0.4295, 0.3126], ["S", "8f", 0.1483, 0.1342, 0.9372], ["S", "8f", 0.1961, 0.3238, 0.1856], ["S", "8f", 0.2084, 0.1995, 0.5573], ["S", "8f", 0.2262, 0.0718, 0.4391]], "relaxed_in": "r²SCAN", "starting_structure": "a calculated one from the Alexandria database"}, "ground_state": {"method": "r²SCAN", "program": "our DFT code", "energy_above_hull_meV_per_atom": 34, "magnetic_order": "ferrimagnetic", "kind_of_order_is_decided_in_this_method": false}, "notes_on_the_results": {"notes": ["The remaining notes are on the crystal's structure and ground state.", "The magnetic order is undecided, since the lowest states are too close to rank with confidence.", "A non-collinear magnetic order, of which none was calculated, is likely to be lower.", "Calculated moments can open a gap as narrow as this crystal's in one that is really a metal, as r²SCAN's do in TaSe₂, though a real gap may also be wider."]}, "run_times": {"this_property": ["Our DFT code, r²SCAN single point with density of states, 2 runs (76 atoms, 48 k-points, 192-point k-mesh for the density of states, spin-polarised): 18 to 57 min each on 16 vCPUs.", "Of these, the runs added for the analysis of the shells (methods run: r²SCAN) used 4.8 vCPU-hours.", "Of these, the runs added for the analysis of the band edges (methods run: r²SCAN) used 15 vCPU-hours.", "A calculation may also rest on runs that weren't added for it."]}}